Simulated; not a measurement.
{"formula": "LaCu2InSn", "space_group": "P4/nmm", "property": "Mössbauer parameters", "of": {"nucleus": "119Sn"}, "method": {"name": "r²SCAN", "program": "dft", "known_error": "In our tests its isomer shifts missed 27 measured ones by 0.12 mm/s on average, and its splittings were typically a quarter off, and too large for tin(II)."}, "notes": ["The parameters are for atoms at rest. Velocities are for the γ ray of 23.87 keV. The splitting has the sign of eQVzz, for the excited level's tabulated quadrupole moment Q of −132 mb (Stone, IAEA, INDC(NDS)-0833, 2021).", "The isomer shift is against CaSnO₃ or SnO₂, from the density at the nucleus by a straight line that is fitted to the measured shifts of 27 sites. How well it ranks similar crystals hasn't been tested.", "Spin–orbit coupling is left out, which can move the gradients at and beside In and Sn. In our tests it moved some heavy elements' by next to nothing, and Bi's in Bi₂Se₃ by over half."], "values": {"sites": {"Sn": {"isomer_shift_mm_per_s": 1.72, "quadrupole_splitting_mm_per_s": -0.33, "Vzz_1e21_V_per_m2": 3.99, "asymmetry": 0, "Vzz_axis": "along c (towards a neighbouring Cu)"}}}, "structure": {"origin_choice": 2, "cell": {"a": 4.46, "c": 10.744}, "sites": [["La", "2c", 0.25, 0.25, 0.2374], ["Cu", "2a", 0.75, 0.25, 0], ["Cu", "2c", 0.25, 0.25, 0.6363], ["In", "2b", 0.75, 0.25, 0.5], ["Sn", "2c", 0.25, 0.25, 0.8731]], "relaxed_in": "r²SCAN", "starting_structure": "a calculated one from the Open Quantum Materials Database"}, "ground_state": {"method": "r²SCAN", "program": "dft", "energy_above_hull_meV_per_atom": 0, "magnetic_order": "none"}, "notes_on_the_results": {"notes": ["By Löwdin's projections, Sn's valence shell holds 1.43 s and 3.30 p electrons, of which the p orbital along the axis of Vzz holds 1.07 electrons, and the two across it 1.11 each on average. These counts move charge from anions to cations, so they compare only between sites with like neighbours, and to about 0.03 electron. In our tests an imbalance of under 0.2 electron followed the gradient poorly. In a few test crystals an s electron was worth about +3.6 mm/s of shift, and a p electron −0.4."]}, "run_times": {"this_property": ["r²SCAN single point with electric field gradients (10 atoms, 1,960 k-points): 23 s on 16 vCPUs (AMD EPYC).", "r²SCAN single point with electric field gradients (10 atoms, 864 k-points): 35 s on 4 vCPUs (AMD EPYC).", "r²SCAN single point (10 atoms, 384 k-points): 29 s on 4 vCPUs (AMD EPYC).", "Together these used 10 vCPU-minutes."]}}